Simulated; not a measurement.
{"formula": "NdCoGa", "space_group": "Pnma", "property": "electric field gradients and quadrupole couplings", "method": {"name": "r²SCAN", "program": "our DFT code", "known_error": "In our tests on 74 crystals, none a known magnet or with a U, 83 quadrupole couplings lay typically 10% from the measured ones, but small ones can be far off, and in four salts with nearly degenerate d orbitals Fe's Mössbauer splittings were mostly 1.6 to 3 times too large."}, "notes": ["The gradients are for atoms at rest. Vzz is the tensor's principal value of largest size. A coupling is the size of eQVzz/h, for the isotope's tabulated quadrupole moment Q (Stone, IAEA, INDC(NDS)-0833, 2021).", "The gradients are those of the magnetic state, whose order, uneven filling of the orbitals or slight distortion can give a site a gradient or an asymmetry that the structure's symmetry forbids. Where it makes a site's atoms differ, the largest is given. An NQR line leaves out the hyperfine field of that order, which would split it.", "In our tests on five metals of lanthanides with 4f in the core, each relaxed in both codes, our DFT code's and VASP's gradients at atoms other than the lanthanide and Pt differed by up to a quarter, and small ones and their asymmetries by more.", "Any hyperfine field from the 4f moments of Nd is left out.", "The remaining notes are on the crystal's structure and ground state.", "Nd is calculated as trivalent, with its 4f electrons held in the core, so their moment and levels are left out. Its PAW file is pslibrary's, regenerated with an added f projector that was set by agreement with VASP.", "r²SCAN puts the magnetic metals Cr, Fe and Co too low in energy beside many of their compounds, so one that has been made can seem unstable, most of all where that element is among its competing phases.", "A non-collinear magnetic order, of which none was calculated, may be lower.", "r²SCAN can give a metal moments that are too large, or that the real one lacks, and can choose the wrong order."], "caution": "Some of these results are doubtful; see the notes after them.", "values": {"sites": {"Nd": {"Vzz_1e21_V_per_m2": null}, "Co": {"Vzz_1e21_V_per_m2": 2.5, "asymmetry": 0.25, "isotope": "59Co", "quadrupole_coupling_size_MHz": 25.4, "highest_NQR_line_MHz": 5.41}, "Ga": {"Vzz_1e21_V_per_m2": -4.22, "asymmetry": 0.91, "Vzz_axis": "at 25° to its shortest bond (to Co)", "isotope": "69Ga", "quadrupole_coupling_size_MHz": 17.5, "highest_NQR_line_MHz": 9.86}}}, "structure": {"cell": {"a": 7.536, "b": 4.557, "c": 6.794}, "sites": [["Nd", "4c", 0.0352, 0.25, 0.1857], ["Co", "4c", 0.3587, 0.25, 0.9321], ["Ga", "4c", 0.187, 0.25, 0.615]], "relaxed_in": "r²SCAN", "starting_structure": "a calculated one from the Materials Project"}, "ground_state": {"method": "r²SCAN", "program": "our DFT code", "energy_above_hull_meV_per_atom": 75, "magnetic_order_without_4f_moments": "antiferromagnetic"}, "repeats": [{"of": "a calculation of field gradients", "report": ["Where the record gives no value, any figure that this repeat has for it isn't a value either.", "Electric field gradients at Ga, by VASP in r²SCAN, for the crystal at rest. Vzz is the tensor's principal value of largest size, in 10²¹ V/m², and η its asymmetry. C_Q is the size of eQVzz/h, for ⁶⁹Ga, which has spin 3/2 and Q = +171 mb. Every atom is held where it was in our DFT code's calculation of the field gradients.", "Ga: Vzz = −4.04 at 25° to its shortest bond (to Co) and η = 0.89, so ⁶⁹Ga has C_Q = 16.7 MHz and its NQR line at 9.39 MHz.", "Vzz at other sites: Nd +9.75 (with η = 0.86, so of unsure sign), Co +2.36. Vzz at Nd is unsure, since the 4f electrons are frozen as a round shell, which leaves out their own gradient.", "In our tests in r²SCAN, gradients of over 10²¹ V/m² differed between the two codes by 2.5% in the median, and by 14% or more at one site in ten.", "The f projector that our DFT code uses for Nd was set by agreement with VASP, so the two codes aren't wholly independent here.", "The number of sites follows from the structure, which the repeat holds, so it isn't checked."]}], "notes_on_the_results": {"notes": ["In 10²¹ V/m², Vzz comes out as +9.34 (asymmetry 0.89) at Nd. That isn't given as a value, since the 4f electrons are frozen as a round shell, which leaves out their own gradient.", "By Löwdin's projections, Ga's p orbital along the axis of Vzz holds 0.89 electrons, and the two across it 0.83 each on average. These counts move charge from anions to cations, so they compare only between sites with like neighbours, and to about 0.03 electron. In our tests an imbalance of under 0.2 electron followed the gradient poorly.", "At Co, a coarser mesh of k-points may change the gradient by up to a quarter, or by 0.04 × 10²¹ V/m² where it is small.", "Where the asymmetry is near 1, Vzz's sign and axis say little.", "The remaining notes are on the crystal's structure and ground state.", "The crystal's relaxation moved far from the starting structure.", "In its magnetic order, a distortion shifts atoms by up to 0.01 Å, which is averaged out in the structure that is given."]}, "run_times": {"this_property": ["Our DFT code, r²SCAN single point with electric field gradients, 2 runs (24 atoms, spin-polarised): 1.8 min (200 k-points) and 3.0 min (420 k-points) on 16 vCPUs (AMD EPYC).", "Our DFT code, r²SCAN single point (24 atoms, 200 k-points, spin-polarised): 1.9 min on 16 vCPUs (AMD EPYC).", "Together these used 1.8 vCPU-hours."]}}